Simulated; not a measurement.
{"material": "amorphous SiO₂/largely crystalline HfO₂ with an oxide layer of Y", "family": "dipole layers between amorphous silica and largely crystalline hafnia", "design": {"dopant": "Y", "codopant": null, "share": 50}, "added_cations_1e14_per_cm2": {"Y": 7.26}, "method": "Learned potentials made this structure. NEP89 quenched the two films, and PET-MAD relaxed them, and then, with every mass set to 25 u, melted the middle of the stack at 5000 K, held it at 3200 K for 4.5 ps, cooled it to 1400 K in 9 ps and then to 100 K, and relaxed it. r²SCAN at 500 eV (PAW, Γ point, dipole correction) then relaxed it for up to 12 steps, towards 0.12 eV/Å. Atoms tagged 0 stayed where the potentials put them, and those tagged 2 moved as one body. The undoped stacks' and crystalline oxides' values were calculated beforehand in the DFT code, with the same PAW files. A threshold shift is the vacuum step of a blank, which is the same stack with a layer of HfO₂, less this stack's.", "check_against_measurements": "This method missed its check: for six elements, differences between mean shifts were 0.32 V off, where 0.25 was allowed and predicting no change gives 0.44. That supports a large change's direction, and not its size. The other quantities are unchecked. Measured with Y alone, in other stacks: −0.14 V for 0.1 nm of its oxide, and −0.22 V for 0.7 nm (Zheng et al., IEEE Transactions on Electron Devices, 2022).", "limits": "There is no silicon channel, gate metal or fixed charge, and the layer was put at the interface by hand. The potentials have no explicit long-range electrostatics. PET-MAD's energies favour large dipoles more than r²SCAN's do, so it probably exaggerates differences between layers. The slab's free faces can set its gap. The melt's height is fixed by an assumed volume for each oxide, which the added thickness mostly repeats.", "note": "This is one small glass. Its step scatters from glass to glass by 0.6 to 1.2 V, depending on the layer, so only the mean of many is a prediction. A state's shares are as the DFT code divides it among the atoms, and another division would give other shares.", "zero_of_the_shifts": "The blank only adds HfO₂ to HfO₂, which should shift nothing, yet its vacuum step lies 0.26 ± 0.05 V from that of the stack with no layer, for an unknown cause. So the zero of these shifts is unsure by about that much, and those from the blank were mostly more negative than the measured ones.", "threshold_shift_of_all_cells_V": {"mean": -0.468, "standard_error": 0.07, "cells": 128, "mean_from_the_stack_with_no_layer": -0.203}, "r2SCAN": {"vacuum_step_hafnia_less_silica_eV": -1.444, "slab_gap_eV": 4.295, "highest_filled_state_shares": {"O": 0.94, "Si": 0.01, "Hf": 0.01, "Y": 0.04}, "lowest_empty_state_shares": {"O": 0.4, "Si": 0.0, "Hf": 0.6, "Y": 0.0}, "threshold_shift_V": 0.897, "largest_force_left_eV_per_angstrom": 0.051, "dopants": {"Y": {"effective_coordination_number": 4.98, "oxygen_bond_angstrom": 2.26, "share_of_its_oxygens_on_Si": 0.48, "share_of_its_oxygens_on_Hf": 0.44}}, "Si_O_Si_bridges": 43, "oxygens_on_one_Si": 10, "O_O_bonds": 0}, "structure_from_the_learned_potentials": {"cell_angstrom": [10.5, 10.5, 29.0], "elements": "O O Si Si O O O O O Si O O O Si Si Si O O Si O Si O O Si O Si O Si O O O O O O O Si Si O Si O Si Si Si O O O Si Si O Si O O O O Si O O Si O O O O O O Si O O O O O Si O Hf O O O O Hf Hf Hf O O O O O Hf O Hf O Hf O O O O Hf Hf O O Hf O O O Hf Hf Hf O O O O Hf O O Hf O O Hf Hf O O O O O O O O Hf O Hf O O O O Hf O O O Hf Hf O Hf O O Hf O Y O Y O O O Y O O O O O O Y Y O Y O Y Y", "tags": "01011100010100111110101100111011011000000010000101000001101110110101001122121222111121212111222212121112122211222112112212211112111212212221121211111111111111111111", "positions_angstrom": [[4.548, 9.423, 6.535], [9.862, 3.468, 9.6], [1.286, 8.733, 9.144], [0.535, 2.448, 10.068], [4.374, 2.015, 13.224], [3.43, 1.018, 10.938], [8.358, 1.677, 8.705], [8.595, 7.397, 7.998], [8.01, 4.345, 7.81], [4.18, 6.496, 10.52], [7.079, 8.586, 6.045], [0.008, 1.416, 11.242], [4.397, 6.359, 8.922], [4.321, 5.8, 7.425], [7.478, 9.195, 12.392], [3.347, 0.89, 12.556], [9.111, 8.436, 10.355], [10.485, 6.766, 14.601], [10.341, 5.305, 13.917], [0.946, 1.65, 8.687], [9.389, 7.149, 9.402], [2.76, 8.645, 8.456], [5.907, 1.286, 9.925], [4.738, 3.517, 12.518], [8.089, 6.135, 5.819], [7.242, 4.876, 6.466], [4.822, 4.116, 15.241], [4.416, 1.937, 10.02], [7.494, 9.742, 13.911], [6.336, 0.711, 5.563], [3.804, 7.957, 11.185], [2.767, 5.695, 10.712], [6.229, 2.314, 7.602], [5.993, 9.181, 11.772], [2.575, 3.343, 16.239], [0.662, 1.818, 7.076], [0.393, 9.435, 6.469], [3.767, 2.085, 8.537], [6.037, 2.273, 6.005], [2.039, 2.406, 6.5], [8.977, 3.139, 8.274], [6.831, 1.205, 8.603], [0.275, 0.899, 12.785], [0.237, 0.528, 6.17], [6.647, 10.227, 7.982], [4.456, 2.57, 5.864], [3.451, 2.866, 7.12], [9.902, 9.575, 11.17], [1.895, 8.942, 6.027], [2.045, 4.67, 11.683], [9.952, 2.892, 6.991], [6.951, 3.549, 5.493], [3.434, 4.455, 7.402], [9.718, 8.455, 5.876], [8.378, 7.651, 6.411], [3.268, 4.321, 12.82], [1.67, 3.338, 10.814], [3.227, 8.516, 6.882], [8.421, 10.286, 11.563], [0.794, 5.265, 12.503], [3.736, 9.909, 12.988], [3.613, 6.975, 6.555], [4.643, 3.29, 10.894], [5.505, 6.017, 11.247], [6.135, 9.835, 6.485], [8.805, 5.882, 10.142], [0.512, 7.299, 9.32], [0.021, 9.775, 12.729], [0.296, 9.447, 8.082], [5.799, 5.492, 6.859], [4.609, 8.614, 12.441], [0.935, 9.578, 10.484], [1.552, 0.012, 21.977], [5.386, 8.766, 21.498], [7.325, 7.106, 15.881], [0.183, 0.016, 23.45], [9.242, 6.936, 19.623], [9.389, 1.762, 23.077], [1.551, 7.012, 21.976], [9.389, 8.76, 23.08], [3.568, 1.775, 18.078], [5.721, 0.284, 15.593], [6.509, 0.062, 19.71], [6.448, 8.746, 17.786], [5.432, 7.015, 23.456], [7.787, 6.904, 18.029], [8.243, 0.012, 23.506], [5.309, 5.301, 19.431], [2.664, 1.762, 21.693], [10.359, 5.265, 19.348], [3.977, 3.83, 19.333], [8.718, 10.368, 16.102], [0.184, 7.015, 23.45], [8.243, 3.512, 23.504], [4.136, 8.761, 23.081], [6.8, 7.012, 21.982], [6.384, 5.228, 17.734], [0.136, 5.268, 21.493], [2.484, 10.5, 18.034], [7.912, 1.762, 21.694], [1.297, 7.05, 19.826], [9.047, 8.502, 17.728], [7.734, 3.467, 18.016], [1.551, 3.512, 21.976], [5.135, 8.843, 19.349], [8.243, 7.011, 23.507], [5.432, 0.014, 23.455], [7.912, 5.263, 21.693], [3.977, 10.471, 19.626], [5.127, 1.754, 19.404], [7.914, 8.761, 21.694], [5.432, 3.514, 23.456], [4.136, 5.262, 23.082], [8.699, 1.682, 18.013], [1.192, 3.476, 19.89], [4.136, 1.761, 23.083], [7.948, 10.27, 17.983], [6.574, 7.022, 19.791], [0.137, 8.766, 21.494], [5.386, 5.267, 21.499], [4.058, 6.936, 19.26], [0.183, 3.513, 23.448], [2.991, 3.513, 23.504], [6.106, 2.071, 17.718], [0.926, 1.883, 17.82], [10.202, 1.706, 19.434], [6.52, 3.522, 19.842], [6.801, 0.011, 21.983], [9.237, 10.326, 19.551], [9.232, 3.542, 19.552], [4.865, 7.755, 13.78], [2.991, 0.012, 23.505], [2.526, 7.174, 17.959], [0.136, 1.767, 21.491], [2.665, 8.762, 21.69], [1.243, 0.049, 19.768], [9.388, 5.262, 23.078], [6.8, 3.512, 21.982], [5.385, 1.767, 21.498], [2.339, 3.449, 18.249], [8.965, 5.245, 17.74], [2.99, 7.012, 23.503], [10.416, 8.64, 19.369], [2.664, 5.262, 21.692], [5.219, 8.643, 15.765], [3.44, 6.743, 16.266], [6.817, 4.938, 15.08], [8.071, 7.699, 12.706], [8.76, 5.013, 13.602], [1.845, 1.263, 13.162], [4.469, 2.006, 15.997], [2.51, 0.577, 16.057], [7.716, 3.224, 15.937], [1.483, 5.316, 17.931], [9.889, 1.537, 13.953], [3.826, 8.954, 17.653], [0.657, 4.188, 14.79], [7.546, 5.728, 11.806], [7.695, 1.191, 14.856], [1.252, 8.756, 17.804], [2.882, 5.098, 15.024], [6.186, 4.049, 12.962], [8.942, 8.29, 14.933], [0.921, 2.054, 15.568]]}, "structure_after_r2SCAN": {"cell_angstrom": [10.5, 10.5, 29.0], "elements": "O O Si Si O O O O O Si O O O Si Si Si O O Si O Si O O Si O Si O Si O O O O O O O Si Si O Si O Si Si Si O O O Si Si O Si O O O O Si O O Si O O O O O O Si O O O O O Si O Hf O O O O Hf Hf Hf O O O O O Hf O Hf O Hf O O O O Hf Hf O O Hf O O O Hf Hf Hf O O O O Hf O O Hf O O Hf Hf O O O O O O O O Hf O Hf O O O O Hf O O O Hf Hf O Hf O O Hf O Y O Y O O O Y O O O O O O Y Y O Y O Y Y", "tags": "01011100010100111110101100111011011000000010000101000001101110110101001122121222111121212111222212121112122211222112112212211112111212212221121211111111111111111111", "positions_angstrom": [[4.548, 9.423, 6.535], [9.864, 3.479, 9.592], [1.286, 8.733, 9.144], [0.54, 2.466, 10.055], [4.363, 2.08, 13.208], [3.444, 1.032, 10.938], [8.358, 1.677, 8.705], [8.595, 7.397, 7.998], [8.01, 4.345, 7.81], [4.155, 6.521, 10.51], [7.079, 8.586, 6.045], [0.019, 1.43, 11.219], [4.397, 6.359, 8.922], [4.321, 5.8, 7.425], [7.455, 9.281, 12.342], [3.362, 0.925, 12.554], [9.106, 8.454, 10.333], [10.485, 6.873, 14.526], [10.337, 5.4, 13.874], [0.946, 1.65, 8.687], [9.389, 7.158, 9.4], [2.76, 8.645, 8.456], [5.913, 1.302, 9.926], [4.738, 3.576, 12.484], [8.089, 6.135, 5.819], [7.242, 4.876, 6.466], [4.832, 4.279, 15.193], [4.423, 1.951, 10.014], [7.453, 9.864, 13.847], [6.336, 0.711, 5.563], [3.791, 7.987, 11.174], [2.735, 5.738, 10.678], [6.229, 2.314, 7.602], [5.976, 9.243, 11.705], [2.606, 3.477, 16.161], [0.662, 1.818, 7.076], [0.393, 9.435, 6.469], [3.767, 2.085, 8.537], [6.037, 2.273, 6.005], [2.039, 2.406, 6.5], [8.977, 3.139, 8.274], [6.831, 1.205, 8.603], [0.284, 0.935, 12.76], [0.237, 0.528, 6.17], [6.647, 10.227, 7.982], [4.456, 2.57, 5.864], [3.451, 2.866, 7.12], [9.894, 9.589, 11.153], [1.895, 8.942, 6.027], [2.032, 4.708, 11.654], [9.952, 2.892, 6.991], [6.951, 3.549, 5.493], [3.434, 4.455, 7.402], [9.718, 8.455, 5.876], [8.378, 7.651, 6.411], [3.266, 4.377, 12.781], [1.666, 3.36, 10.81], [3.227, 8.516, 6.882], [8.419, 10.334, 11.494], [0.788, 5.325, 12.464], [3.768, 9.949, 12.999], [3.613, 6.975, 6.555], [4.639, 3.317, 10.867], [5.455, 6.022, 11.269], [6.135, 9.835, 6.485], [8.801, 5.896, 10.146], [0.512, 7.299, 9.32], [-0.015, 9.814, 12.727], [0.296, 9.447, 8.082], [5.799, 5.492, 6.859], [4.62, 8.653, 12.41], [0.932, 9.58, 10.486], [1.618, 0.176, 21.901], [5.453, 8.93, 21.422], [7.377, 7.259, 15.817], [0.25, 0.18, 23.374], [9.314, 7.092, 19.545], [9.455, 1.925, 23.002], [1.617, 7.176, 21.9], [9.455, 8.924, 23.004], [3.624, 1.935, 18.023], [5.762, 0.447, 15.543], [6.578, 0.22, 19.641], [6.515, 8.905, 17.711], [5.498, 7.179, 23.38], [7.861, 7.063, 17.954], [8.31, 0.175, 23.43], [5.385, 5.46, 19.356], [2.73, 1.926, 21.618], [10.429, 5.422, 19.266], [4.041, 4.018, 19.222], [8.732, 10.525, 16.022], [0.251, 7.178, 23.375], [8.31, 3.676, 23.428], [4.202, 8.924, 23.005], [6.867, 7.176, 21.906], [6.453, 5.379, 17.649], [0.203, 5.432, 21.417], [2.554, 10.653, 17.965], [7.978, 1.926, 21.618], [1.367, 7.216, 19.752], [9.112, 8.665, 17.658], [7.802, 3.615, 17.953], [1.618, 3.676, 21.901], [5.205, 8.996, 19.27], [8.309, 7.175, 23.431], [5.498, 0.178, 23.379], [7.979, 5.427, 21.617], [4.046, 10.619, 19.55], [5.19, 1.912, 19.332], [7.981, 8.925, 21.618], [5.499, 3.678, 23.38], [4.202, 5.425, 23.006], [8.769, 1.838, 17.949], [1.26, 3.628, 19.814], [4.203, 1.924, 23.007], [8.009, 10.431, 17.914], [6.651, 7.177, 19.714], [0.203, 8.93, 21.418], [5.452, 5.43, 21.423], [4.137, 7.09, 19.176], [0.25, 3.677, 23.373], [3.057, 3.677, 23.428], [6.17, 2.213, 17.661], [0.987, 2.03, 17.749], [10.27, 1.862, 19.365], [6.59, 3.684, 19.767], [6.867, 0.175, 21.907], [9.304, 10.483, 19.48], [9.299, 3.705, 19.48], [4.924, 7.799, 13.738], [3.058, 0.175, 23.429], [2.594, 7.338, 17.891], [0.203, 1.931, 21.416], [2.731, 8.926, 21.614], [1.312, 0.218, 19.699], [9.454, 5.426, 23.003], [6.866, 3.676, 21.906], [5.451, 1.931, 21.422], [2.394, 3.604, 18.166], [9.034, 5.399, 17.66], [3.057, 7.176, 23.428], [10.48, 8.802, 19.294], [2.73, 5.426, 21.616], [5.298, 8.813, 15.681], [3.463, 6.882, 16.195], [6.826, 5.09, 15.061], [8.057, 7.794, 12.676], [8.756, 5.109, 13.565], [1.854, 1.277, 13.138], [4.514, 2.168, 15.933], [2.579, 0.723, 15.996], [7.733, 3.356, 15.872], [1.549, 5.476, 17.861], [9.915, 1.622, 13.907], [3.897, 9.103, 17.577], [0.648, 4.297, 14.76], [7.525, 5.792, 11.792], [7.718, 1.347, 14.765], [1.318, 8.92, 17.735], [2.891, 5.245, 14.962], [6.196, 4.068, 12.944], [8.978, 8.434, 14.838], [0.96, 2.172, 15.509]]}, "run_times": ["melt and quench of 2 cells with the learned potential PET-MAD, 64 runs (164 atoms): 2,638 to 8,267 s each on 4 vCPUs (AMD EPYC, Intel Xeon).", "r²SCAN relaxation, 128 runs (164 atoms): 107 to 719 s each on 16 vCPUs (AMD EPYC, Intel Xeon).", "HSE06 single point, 4 runs (164 atoms): 399 to 619 s each on 16 vCPUs (AMD EPYC, Intel Xeon)."]}